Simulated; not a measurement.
{"formula": "Ti5Ni4Ir", "space_group": "P4/mmm", "property": "Mössbauer parameters", "of": {"nucleus": "193Ir"}, "method": {"name": "r²SCAN", "program": "dft", "known_error": "These runs use the DFT code's usual PAW data, as the ground state did."}, "notes": ["The hyperfine field rests on the calculated magnetic order, leaves out its orbital and dipolar parts, which can be as large, and isn't given as a value. It has hardly been tested at this nucleus, and may be several times off.", "Spin–orbit coupling is left out, which can move the gradients at and beside Ir. In our tests it moved some heavy elements' by next to nothing, and Bi's in Bi₂Se₃ by over half.", "The gradients are those of the magnetic state, whose order, uneven filling of the orbitals or slight distortion can give a site a gradient or an asymmetry that the structure's symmetry forbids.", "The remaining notes are on the crystal's structure and ground state.", "r²SCAN can give a metal moments that are too large, or that the real one lacks, and can choose the wrong order."], "caution": "The crystal's structure or ground state is in some doubt; see the notes after the results.", "values": {"sites": {"Ir": {"isomer_shift_mm_per_s": 1.38, "quadrupole_splitting_mm_per_s": -0.97, "Vzz_1e21_V_per_m2": -6.28, "asymmetry": 0, "Vzz_axis": "along c", "contact_hyperfine_field_T": null}}}, "structure": {"cell": {"a": 2.963, "c": 15.661}, "sites": [["Ti", "1a", 0, 0, 0], ["Ti", "2g", 0, 0, 0.1976], ["Ti", "2g", 0, 0, 0.3932], ["Ni", "2h", 0.5, 0.5, 0.089], ["Ni", "2h", 0.5, 0.5, 0.3059], ["Ir", "1d", 0.5, 0.5, 0.5]], "relaxed_in": "r²SCAN", "starting_structure": "a calculated one from the Alexandria database"}, "ground_state": {"method": "r²SCAN", "program": "dft", "energy_above_hull_meV_per_atom": 67, "magnetic_order": "antiferromagnetic", "kind_of_order_is_decided_in_this_method": false}, "notes_on_the_results": {"notes": ["The parameters are for atoms at rest. Velocities are for the γ ray of 73 keV. The splitting has the sign of eQVzz, for the ground level's tabulated quadrupole moment Q of +751 mb (Stone, IAEA, INDC(NDS)-0833, 2021).", "At Ir the calculation gives a contact hyperfine field of zero.", "By Löwdin's projections in the DFT code, Ir's d orbitals hold 7.98 electrons, and dxy + dx²−y² − (dxz + dyz)/2 − dz² is 0.00, with z along the axis of Vzz. These counts move charge from anions to cations, so they compare only between sites with like neighbours, and to about 0.03 electron. A positive imbalance makes Vzz more positive, but uneven p orbitals, which aren't counted, often outweigh it.", "The isomer shift is against Ir metal, from the density at the nucleus by a straight line that is fitted to the measured shifts of 7 sites. So few sites make the known error itself unsure, and five of them are complex ions, which we calculated in salts of our own choice.", "The remaining notes are on the crystal's structure and ground state.", "The magnetic order is undecided, since the lowest states are too close to rank with confidence."]}, "run_times": {"this_property": ["r²SCAN single point with electric field gradients (10 atoms, 2,904 k-points, spin-polarised): 4.0 min on 16 vCPUs (Intel Xeon).", "r²SCAN single point with electric field gradients on a coarser k-mesh as a check (10 atoms, 1,350 k-points, spin-polarised): 5.2 min on 4 vCPUs (Intel Xeon).", "r²SCAN single point (10 atoms, 676 k-points, spin-polarised): 77 s on 16 vCPUs (AMD EPYC).", "Together these used 1.8 vCPU-hours."]}}